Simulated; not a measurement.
{"formula": "Ti3Co5P4", "space_group": "Pm", "property": "plasma frequency and Fermi velocity", "method": {"name": "r²SCAN", "program": "The DFT code and BoltzTraP2 26.3.1", "known_error": "In our tests on 28 metals, its plasma frequencies missed the measured ones by 13% in the median and were mostly too high, most of all in the magnets Fe and FeSn, at 1.7 and 2.6 times the measured."}, "notes": ["BoltzTraP2 interpolated the bands from 392 irreducible k-points. The sums over the Fermi surface are at 300 K, without spin–orbit coupling. The plasma frequency is Drude's, unscreened. All electrons are taken to have one mean free path λ, which isn't calculated. Correlations that make electrons heavier are left out.", "These are the figures of the magnetic order that is given, and can change much with that order.", "The remaining notes are on the crystal's structure and ground state.", "r²SCAN puts the magnetic metals Cr, Fe and Co too low in energy beside many of their compounds, so one that has been made can seem unstable, most of all where that element is among its competing phases.", "r²SCAN can give a metal moments that are too large, or that the real one lacks, and can choose the wrong order."], "structure": {"cell": {"a": 5.927, "b": 3.556, "c": 6.695, "beta": 90.91}, "sites": [["Ti", "1a", 0, 0, 0], ["Ti", "1a", 0.4965, 0, 0.8488], ["Ti", "1b", 0.5402, 0.5, 0.4911], ["Co", "1a", 0.3801, 0, 0.2331], ["Co", "1a", 0.8781, 0, 0.6079], ["Co", "1b", 0.0581, 0.5, 0.3414], ["Co", "1b", 0.1638, 0.5, 0.7319], ["Co", "1b", 0.6711, 0.5, 0.1139], ["P", "1a", 0.2413, 0, 0.5424], ["P", "1a", 0.7581, 0, 0.2975], ["P", "1b", 0.2923, 0.5, 0.0559], ["P", "1b", 0.7913, 0.5, 0.795]], "relaxed_in": "r²SCAN", "starting_structure": "a guess, made by putting other elements into another crystal's structure, and relaxing or resizing it with learned potentials"}, "values": {"plasma_frequency_eV": 1.44, "rms_fermi_velocity_1e5_m_per_s": 1.61, "resistivity_times_mean_free_path_1e-16_ohm_m2": 41.3, "lowest_plasma_frequency_eV": 1.04, "highest_plasma_frequency_eV": 1.77, "resistivity_times_mean_free_path_along_best_axis_1e-16_ohm_m2": 26.8, "resistivity_times_mean_free_path_along_worst_axis_1e-16_ohm_m2": 72.7, "spin_polarisation_of_current_percent": 26}, "ground_state": {"method": "r²SCAN", "program": "dft", "energy_above_hull_meV_per_atom": 37, "magnetic_order": "ferromagnetic"}, "notes_on_the_results": {"notes": ["The plasma frequency is 1.77 eV along b, 1.41 along a and 1.04 along c, with a root mean square of 1.44.", "The resistivity times λ is 26.8 × 10⁻¹⁶ Ω m² along b, 46.3 at 3° from the normal to the bc plane and 72.7 at 3° from c, with a harmonic mean of 41.3.", "The mean plasma frequency is 1.15 eV for the majority spin and 0.87 eV for the minority spin, which add in squares. In these sums the two spins have 0.18 and 0.18 states per eV and atom, with root-mean-square velocities of 1.80 and 1.39 × 10⁵ m/s. With one relaxation time, the current's spin polarisation is 26%, in favour of the majority spin."]}, "run_times": {"this_property": ["r²SCAN single point with band energies, 3 runs (12 atoms, 660 k-points, spin-polarised): from 52 s (bands at 154 k-points) to 71 s (bands at 320 k-points) on 16 vCPUs (AMD EPYC), summing to 3.0 min.", "BoltzTraP2, band interpolation and Boltzmann transport, 2 runs (12 atoms, 11 bands): 4 s (154 irreducible k-points) and 5 s (392 irreducible k-points) on 4 vCPUs (AMD EPYC).", "Together these used 49 vCPU-minutes."]}}